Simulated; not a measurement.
{"formula": "GeSb2Se4", "space_group": "R3m", "property": "orbital make-up of the electronic states", "method": {"name": "r²SCAN+rVV10, with Löwdin's projections of the states", "program": "our DFT code", "known_error": "In our tests on 61 crystals, our DFT code and VASP agreed within 0.05 eV on a centre and 1 point on a share nine times in ten, but another choice of orbitals often changes a share by 10 to 60% of itself, and typically moves a centre by 0.1 eV, or by 0.3 for an early metal's d and 0.7 for a metal's p."}, "notes": ["Our DFT code projects the states on free atoms' orbitals, made orthogonal by Löwdin's method, and our own script averages over energy, so counts and shares are approximate.", "A shell's centre is the mean energy of the middle 80% of its filled states, over all its element's atoms, and its marks are the means around their 10% and 90% points. Its count includes its share of the bonds, so a formally empty shell has one too.", "Energies are from the valence-band top, and states are counted down to −17 eV. A shell may have gaps between its marks, so its centre is a mean and needn't be a level. Weight in a distant band can pull a mark far out, and the centre too.", "The shares of the highest filled and the lowest empty state are means over any states that are degenerate with them. Those within 0.3 eV can differ, since a flatter band nearby can outweigh that state.", "The rest of the states lies in shells that aren't named, such as most elements' outer s, or in no orbital, as between the atoms.", "These states are calculated without spin–orbit coupling, which would split Sb 5p and Se 4p, and could mix or swap the make-up of the band edges.", "The remaining notes are on the crystal's structure and ground state.", "With spin–orbit coupling a gap in r²SCAN+rVV10 is usually too narrow, so it needn't be nearer the real one than the gap without."], "caution": "The crystal's structure or ground state is in some doubt; see the notes after the results.", "structure": {"cell": {"a": 3.984, "c": 39.616}, "sites": [["Ge", "3a", 0, 0, 0], ["Sb", "3a", 0, 0, 0.1416], ["Sb", "3a", 0, 0, 0.5708], ["Se", "3a", 0, 0, 0.2777], ["Se", "3a", 0, 0, 0.4358], ["Se", "3a", 0, 0, 0.6987], ["Se", "3a", 0, 0, 0.8572]], "relaxed_in": "r²SCAN+rVV10", "starting_structure": "a calculated one, made by putting other elements into a structure from the Materials Project or the Crystallography Open Database and relaxing it with the learned potential PET-OMat"}, "values": {"filled_shells": {"Ge 4s": {"electrons_per_atom": 1.8, "centre_eV": -7.15, "lower_mark_eV": -10.9, "upper_mark_eV": -1.0}, "Ge 4p": {"electrons_per_atom": 2.0, "centre_eV": null, "lower_mark_eV": null, "upper_mark_eV": -1.3}, "Sb 5s": {"electrons_per_atom": 1.9, "centre_eV": -9.05, "lower_mark_eV": -13.0, "upper_mark_eV": -1.8}, "Sb 5p": {"electrons_per_atom": 2.5, "centre_eV": null, "lower_mark_eV": null, "upper_mark_eV": -2.3}, "Se 4p": {"electrons_per_atom": 4.4, "centre_eV": -3.44, "lower_mark_eV": -7.0, "upper_mark_eV": -1.2}}, "shares_within_0.3_eV_of_the_valence_band_top_percent": {"Se 4p": 59, "Sb 5p": 16, "Ge 4s": 13, "Ge 4p": 4, "Sb 5s": 3, "the rest": 5}, "shares_within_0.3_eV_of_the_conduction_band_bottom_percent": {"Sb 5p": 47, "Se 4p": 26, "Ge 4p": 8, "Ge 4s": 2, "Sb 5s": 2, "the rest": 16}, "shares_of_the_highest_filled_state_percent": {"Se 4p": 69, "Ge 4s": 17, "Sb 5p": 6, "Sb 5s": 4, "the rest": 4}, "shares_of_the_lowest_empty_state_percent": {"Se 4p": 39, "Sb 5p": 37, "Sb 5s": 5, "Ge 4s": 3, "Ge 4p": 2, "the rest": 13}}, "ground_state": {"method": "r²SCAN+rVV10", "program": "our DFT code", "energy_above_hull_meV_per_atom": 45, "magnetic_order": "none"}, "notes_on_the_results": {"notes": ["Part of Ge 4p lies far down, among the s bands, which pull its lower mark down to −12.3 eV, and can pull its centre too, which comes out at −4.10 eV, so neither is given as a value.", "Part of Sb 5p lies far down, among the s bands, which pull its lower mark down to −11.8 eV, and can pull its centre too, which comes out at −4.91 eV, so neither is given as a value.", "The remaining notes are on the crystal's structure and ground state.", "Another structure of this formula, one from OQMD in space group R-3m, lies 15 meV per atom below the crystal.", "In r²SCAN+rVV10, a gap as narrow as this crystal's is often half the real one, or less."]}, "run_times": {"this_property": ["Our DFT code, r²SCAN+rVV10 single point with density of states (7 atoms, 9×9×9 k-mesh, 16×16×16 k-mesh for the density of states): 49 s on 16 vCPUs (AMD EPYC)."]}}